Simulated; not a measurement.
{"formula": "NiAu4Zn2", "space_group": "I4/mmm", "property": "electric field gradients and quadrupole couplings", "method": {"name": "r²SCAN", "program": "our DFT code", "known_error": "These runs use's own PAW data, which differ from the ground state's."}, "notes": ["The gradients are for atoms at rest. Vzz is the tensor's principal value of largest size. A coupling is the size of eQVzz/h, for the isotope's tabulated quadrupole moment Q (Stone, IAEA, INDC(NDS)-0833, 2021).", "Spin–orbit coupling is left out, which can move the gradients at and beside Au. In our tests it moved some heavy elements' by next to nothing, and Bi's in Bi₂Se₃ by over half."], "caution": "Some of these results are doubtful; see the notes after them.", "values": {"sites": {"Ni": {"Vzz_1e21_V_per_m2": -0.76, "asymmetry": 0.0, "isotope": "61Ni", "quadrupole_coupling_size_MHz": 2.99, "highest_NQR_line_MHz": 1.49}, "Au": {"Vzz_1e21_V_per_m2": -21.2, "asymmetry": 0.92, "Vzz_axis": "at 14° to its shortest bond (to Ni)", "isotope": "197Au", "quadrupole_coupling_size_MHz": 280, "highest_NQR_line_MHz": 159}, "Zn": {"Vzz_1e21_V_per_m2": 4.35, "asymmetry": 0.42, "isotope": "67Zn", "quadrupole_coupling_size_MHz": 12.8, "highest_NQR_line_MHz": 3.73}}}, "structure": {"cell": {"a": 5.533, "c": 7.512}, "sites": [["Ni", "2a", 0, 0, 0], ["Au", "8f", 0.25, 0.25, 0.25], ["Zn", "4c", 0, 0.5, 0]], "relaxed_in": "r²SCAN", "starting_structure": "a calculated one from the Alexandria database"}, "ground_state": {"method": "r²SCAN", "program": "our DFT code", "energy_above_hull_meV_per_atom": 23, "magnetic_order": "none"}, "notes_on_the_results": {"notes": ["By Löwdin's projections in our DFT code, Au's d orbitals hold 9.75 electrons, and dxy + dx²−y² − (dxz + dyz)/2 − dz² is +0.02, with z along the axis of Vzz. These counts move charge from anions to cations, so they compare only between sites with like neighbours, and to about 0.03 electron. A positive imbalance makes Vzz more positive, but uneven p orbitals, which aren't counted, often outweigh it.", "The gradient at Au is less sure than the known error says. Those of linear gold(I) were 11 to 38% too small, and those of square-planar gold(III) up to 1.9 mm/s off, most of all where the measured one is near zero.", "The gradient at Ni is less sure than the known error says. In our repeats of gradients over 0.3 × 10²¹ V/m² that passed our other checks, our DFT code's and VASP's sizes differed by over a quarter at 17 of 48 sites of Ni, against 4% of the sites of most other elements.", "At Ni and Zn, a coarser mesh of k-points may change the gradient by up to a quarter, or by 0.04 × 10²¹ V/m² where it is small.", "Where the asymmetry is near 1, Vzz's sign and axis say little."]}, "run_times": {"this_property": ["Our DFT code, r²SCAN single point with electric field gradients (7 atoms, 15×15×15 k-mesh): 84 s on 4 vCPUs (Intel Xeon).", "Our DFT code, r²SCAN single point with electric field gradients on a coarser k-mesh as a check (7 atoms, 1,536 k-points): 41 s on 4 vCPUs (Intel Xeon).", "Our DFT code, r²SCAN single point (7 atoms, 9×9×9 k-mesh): 26 s on 4 vCPUs (AMD EPYC).", "Together these used 10 vCPU-minutes."]}}